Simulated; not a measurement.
{"material": "TiNi on 3C-SiC(001)", "family": "contacts to silicon carbide", "design": {"semiconductor": "3C-SiC", "face": "(001)", "contact": "TiNi"}, "name": "TiNi on 3C-SiC(001)", "semiconductor": "3C-SiC", "semiconductor_face": "(001)", "contact": "TiNi", "contact_structure": "relaxed from COD 9010010", "contact_space_group": "P2_1/m", "spin": "none, so any magnetic order is left out", "terminating_element": null, "segregated_element": null, "method": "Periodic cells of alternating semiconductor and contact, each with two interfaces and its own orientation of the contact, which takes the strain. The learned potential PET-MAD chose each cell's endings and arrangement. Our DFT code then relaxed all but the semiconductor's middle in r²SCAN (PAW, 480 eV). A barrier joins r²SCAN's Fermi level to the bulk's HSE06 band edges through the electrostatic potential in that middle, with spin–orbit coupling in the valence edge. It and the interface energy are means of the cell's two interfaces. The interface energy is against the bulk semiconductor and the strained contact, whose strain energy is the learned potential's, at the chemical potentials given, which are in the middle of any range that is left free, and against the pure element for any added atoms. That with no reservoir has each cell at the potentials that favour it least, of those that the two crystals allow. A relaxation has settled once its forces are under 0.12 eV/Å and the next step promises under 0.03 eV, or once they are under 0.35 eV/Å and two steps have gained under 0.03 eV.", "check_against_measurements": {"summary": "This method failed its comparison with measurements on such contacts. Against 8 published barriers of cleanly laid or reacted contacts on bare 6H-SiC, it was 0.39 eV off (root mean square), and 0.18 eV too high on average. Seven more, on oxygen-covered 3C-SiC, were 0.71 eV too low. Over all 15, the difference between two contacts was 0.51 eV off, which is worse than the 0.41 eV of predicting none, and had the right sign in only 12 of 23 pairs that differ by 0.2 eV or more. Most compounds, and interface energies, are unchecked. The calculated gaps are 0.11 to 0.14 eV under the measured ones in Hara's thesis (Kyoto University). So these values are this method's, and aren't known to be a real contact's.", "properties": {}}, "notes": ["every interface is clean and at 0 K; the search lets the outer 3 to 4 Å of each crystal mix, which for a reactive metal can take up most or all of the contact, as that may be only 11 Å thick", "the search is short and can miss the lowest arrangement, and the barriers have no image lowering or band bending", "the k-mesh is shifted to leave out the zone's centre, so states at a band's very edge aren't sampled; a negative barrier means that the Fermi level lies in the band, and its size is rough", "VASP supplied the band edges' small steps from the k-mesh to the true extrema, and the spin–orbit shift"], "caution": "Some of these results are doubtful; see the notes after them.", "electron_barrier_eV": 0.38, "hole_barrier_eV": 1.84, "hse06_band_gap_eV": 2.22, "interface_energy_J_per_m2": 1.5, "interface_energy_with_no_reservoir_J_per_m2": 1.59, "values_are": "means over the cells", "cells_without_a_result": 0, "barrier_standard_error_eV": 0.16, "barrier_standard_error_is": "from the 0.27 eV by which such a contact's cells usually scatter", "chemical_potentials_against_the_elements_eV": {"Si": -0.36, "C": -0.36, "Ti": -0.41, "Ni": -0.41}, "cells": [{"contact_face": "(001)", "contact_strains_percent": [6.0, 3.3], "area_angstrom2": 75.8, "formula": "C76Ni42Si80Ti42", "electron_barrier_eV": 0.27, "hole_barrier_eV": 1.95, "interface_energy_J_per_m2": 1.23, "rough_electron_barriers_at_the_semiconductors_upper_and_lower_faces_from_the_field_in_its_middle_eV": [0.12, 0.42], "k_mesh": [4, 2, 1], "largest_force_eV_per_angstrom": 0.063, "relaxation_settled": true, "thickest_mixed_layer_angstrom": 0.0, "contact_atoms": 84, "contact_atoms_over_3.6_angstrom_from_the_semiconductors": 60, "structure_from_the_learned_potential": {"lattice_angstrom": [[6.157, 0.0, 0.0], [0.0, 12.314, 0.0], [-1.549, -1.538, 37.193]], "species": ["Ni", "Ni", "Ni", "Ni", "Ni", "Ni", "Ti", "Ti", "Ti", "Ti", "Ti", "Ti", "Ti", "Ti", "Ti", "Ti", "Ti", "Ti", "Ni", "Ni", "Ni", "Ni", "Ni", "Ni", "C", "C", "C", "C", "Si", "Si", "Si", "Si", "Si", "Si", "Si", "Si", "C", "C", "C", "C", "C", "C", "C", "C", "Si", "Si", "Si", "Si", "Si", "Si", "Si", "Si", "C", "C", "C", "C", "C", "C", "C", "C", "Si", "Si", "Si", "Si", "Si", "Si", "Si", "Si", "C", "C", "C", "C", "C", "C", "C", "C", "Si", "Si", "Si", "Si", "Si", "Si", "Si", "Si", "C", "C", "C", "C", "C", "C", "C", "C", "Si", "Si", "Si", "Si", "Si", "Si", "Si", "Si", "C", "C", "C", "C", "C", "C", "C", "C", "Si", "Si", "Si", "Si", "Si", "Si", "Si", "Si", "C", "C", "C", "C", "C", "C", "C", "C", "Si", "Si", "Si", "Si", "Si", "Si", "Si", "Si", "C", "C", "C", "C", "C", "C", "C", "C", "Si", "Si", "Si", "Si", "Si", "Si", "Si", "Si", "C", "C", "C", "C", "C", "C", "C", "C", "Si", "Si", "Si", "Si", "Si", "Si", "Si", "Si", "C", "C", "C", "C", "C", "C", "C", "C", "Si", "Si", "Si", "Si", "Si", "Si", "Si", "Si", "Ti", "Ti", "Ti", "Ti", "Ti", "Ti", "Ni", "Ni", "Ni", "Ni", "Ni", "Ni", "Ni", "Ni", "Ni", "Ni", "Ni", "Ni", "Ti", "Ti", "Ti", "Ti", "Ti", "Ti", "Ti", "Ti", "Ti", "Ti", "Ti", "Ti", "Ni", "Ni", "Ni", "Ni", "Ni", "Ni", "Ni", "Ni", "Ni", "Ni", "Ni", "Ni", "Ti", "Ti", "Ti", "Ti", "Ti", "Ti", "Ti", "Ti", "Ti", "Ti", "Ti", "Ti", "Ni", "Ni", "Ni", "Ni", "Ni", "Ni"], "cartesian_positions_angstrom": [[4.65, 2.08, -15.343], [4.66, 10.25, -15.342], [1.575, 10.251, -15.342], [1.583, 2.08, -15.342], [1.569, 6.164, -15.234], [4.653, 6.165, -15.234], [0.024, 4.161, -14.783], [3.102, 4.165, -14.785], [3.102, 8.164, -14.781], [0.028, 0.01, -14.802], [3.107, 12.321, -14.801], [0.024, 8.166, -14.781], [4.62, 2.164, -12.943], [1.542, 2.162, -12.943], [1.541, 10.17, -12.944], [4.62, 10.167, -12.944], [4.624, 6.166, -12.779], [1.544, 6.164, -12.779], [6.15, 12.323, -12.444], [3.084, 12.321, -12.443], [3.076, 8.19, -12.066], [3.08, 4.14, -12.066], [6.159, 4.139, -12.066], [0.003, 8.189, -12.066], [-0.001, 10.498, -11.475], [-0.001, 1.83, -11.474], [3.078, 10.497, -11.474], [3.078, 1.83, -11.474], [4.619, 7.741, -10.386], [1.54, 4.583, -10.384], [4.618, 4.583, -10.384], [1.54, 7.741, -10.384], [4.618, 1.614, -10.342], [4.618, 10.712, -10.343], [1.54, 1.613, -10.342], [1.539, 10.712, -10.343], [1.539, 0.005, -9.335], [4.617, 0.006, -9.335], [4.616, 6.163, -9.305], [1.537, 6.163, -9.304], [4.617, 9.229, -9.203], [1.539, 9.229, -9.202], [1.539, 3.095, -9.202], [4.618, 3.095, -9.202], [-0.0, 12.319, -8.204], [6.156, 6.162, -8.198], [3.078, 0.004, -8.203], [3.078, 6.161, -8.198], [-0.001, 9.227, -8.138], [3.078, 3.096, -8.137], [3.078, 9.226, -8.138], [-0.0, 3.096, -8.137], [-0.0, 10.791, -7.091], [3.078, 1.531, -7.09], [-0.0, 1.53, -7.09], [3.078, 10.791, -7.09], [-0.0, 7.683, -7.076], [-0.001, 4.639, -7.077], [3.078, 4.64, -7.076], [3.078, 7.682, -7.076], [4.618, 10.785, -5.993], [4.618, 1.533, -5.993], [1.539, 1.534, -5.993], [1.539, 10.786, -5.993], [4.618, 4.63, -5.986], [4.618, 7.689, -5.986], [1.539, 7.689, -5.986], [1.538, 4.63, -5.986], [1.539, 0.002, -4.898], [1.539, 3.079, -4.907], [1.539, 6.159, -4.891], [1.539, 9.239, -4.907], [4.618, 0.002, -4.898], [4.618, 3.079, -4.907], [4.617, 6.159, -4.891], [4.618, 9.239, -4.907], [3.079, 9.236, -3.81], [3.079, 0.0, -3.81], [3.079, 3.079, -3.81], [3.079, 6.157, -3.81], [6.157, 9.236, -3.81], [6.157, 0.0, -3.81], [6.157, 3.079, -3.81], [0.0, 6.157, -3.81], [3.079, 10.775, -2.721], [3.079, 1.539, -2.721], [3.079, 4.618, -2.721], [3.079, 7.696, -2.721], [6.157, 10.775, -2.721], [6.157, 1.539, -2.721], [6.157, 4.618, -2.721], [0.0, 7.696, -2.721], [4.618, 7.696, -1.633], [4.618, 10.775, -1.633], [4.618, 1.539, -1.633], [4.618, 4.618, -1.633], [1.539, 7.696, -1.633], [1.539, 10.775, -1.633], [1.539, 1.539, -1.633], [1.539, 4.618, -1.633], [4.618, 9.236, -0.544], [4.618, 0.0, -0.544], [4.618, 3.079, -0.544], [4.618, 6.157, -0.544], [1.539, 9.236, -0.544], [1.539, 0.0, -0.544], [1.539, 3.079, -0.544], [1.539, 6.157, -0.544], [0.0, 6.157, 0.544], [0.0, 9.236, 0.544], [0.0, 0.0, 0.544], [0.0, 3.079, 0.544], [3.079, 6.157, 0.544], [3.079, 9.236, 0.544], [3.079, 0.0, 0.544], [3.079, 3.079, 0.544], [0.0, 7.696, 1.633], [0.0, 10.775, 1.633], [0.0, 1.539, 1.633], [0.0, 4.618, 1.633], [3.079, 7.696, 1.633], [3.079, 10.775, 1.633], [3.079, 1.539, 1.633], [3.079, 4.618, 1.633], [1.539, 4.618, 2.721], [1.539, 7.696, 2.721], [1.539, 10.775, 2.721], [1.539, 1.539, 2.721], [4.618, 4.618, 2.721], [4.618, 7.696, 2.721], [4.618, 10.775, 2.721], [4.618, 1.539, 2.721], [1.539, 6.157, 3.81], [1.539, 9.236, 3.81], [1.539, 0.0, 3.81], [1.539, 3.079, 3.81], [4.618, 6.157, 3.81], [4.618, 9.236, 3.81], [4.618, 0.0, 3.81], [4.618, 3.079, 3.81], [3.08, 3.081, 4.901], [3.08, 6.15, 4.9], [3.08, 9.224, 4.888], [3.08, 0.008, 4.888], [6.157, 3.081, 4.901], [6.157, 6.15, 4.9], [6.157, 9.224, 4.888], [-0.001, 0.009, 4.888], [6.155, 10.773, 5.962], [3.081, 10.773, 5.962], [0.001, 7.687, 6.0], [6.153, 1.544, 6.002], [3.077, 7.687, 6.0], [3.083, 1.544, 6.002], [6.157, 4.615, 6.015], [3.079, 4.615, 6.015], [1.54, 10.768, 7.021], [4.618, 10.776, 7.031], [1.54, 1.54, 7.079], [4.618, 7.688, 7.082], [1.539, 7.68, 7.086], [4.618, 1.545, 7.097], [1.54, 4.616, 7.107], [4.618, 4.612, 7.108], [1.54, 12.304, 8.122], [4.617, 9.237, 8.137], [1.539, 9.224, 8.141], [4.618, 0.001, 8.163], [1.54, 3.063, 8.187], [4.618, 6.164, 8.19], [1.539, 6.163, 8.222], [4.618, 3.067, 8.23], [0.002, 9.577, 9.148], [3.076, 9.577, 9.148], [3.064, 11.965, 9.156], [0.017, 11.965, 9.156], [3.104, 6.155, 9.322], [6.133, 6.155, 9.322], [3.047, 3.073, 9.324], [0.032, 3.074, 9.324], [4.619, 0.957, 10.759], [1.54, 8.296, 10.795], [4.617, 8.545, 10.97], [4.619, 4.518, 11.063], [1.54, 0.697, 10.997], [1.54, 4.724, 11.112], [0.13, 10.751, 11.122], [2.96, 10.754, 11.123], [5.989, 6.591, 11.511], [3.247, 6.592, 11.512], [2.921, 2.652, 11.518], [0.157, 2.654, 11.518], [6.024, 0.483, 12.826], [3.218, 0.483, 12.827], [2.957, 8.75, 12.832], [0.127, 8.749, 12.831], [3.126, 4.622, 13.038], [6.11, 4.622, 13.039], [4.621, 10.734, 13.261], [1.542, 10.824, 13.299], [4.617, 2.539, 13.496], [1.54, 6.679, 13.502], [4.618, 6.736, 13.574], [1.538, 2.547, 13.577], [3.091, 8.794, 15.357], [3.112, 4.624, 15.471], [3.118, 0.454, 15.353], [0.039, 8.792, 15.357], [0.024, 4.625, 15.471], [0.011, 0.455, 15.354], [1.572, 6.694, 15.937], [1.573, 2.553, 15.972], [1.568, 10.791, 15.87], [4.651, 6.7, 15.978], [4.65, 2.551, 15.941], [4.648, 10.772, 15.849], [4.651, 8.76, 17.394], [4.653, 4.621, 17.439], [4.651, 0.489, 17.386], [1.573, 8.754, 17.391], [1.574, 4.628, 17.438], [1.573, 0.496, 17.395], [3.102, 6.705, 17.939], [3.114, 2.545, 17.938], [3.109, 10.782, 17.909], [0.036, 6.705, 17.939], [0.025, 2.545, 17.937], [0.027, 10.782, 17.909], [4.644, 8.73, 19.862], [4.642, 4.626, 19.881], [4.644, 0.521, 19.865], [1.566, 8.728, 19.867], [1.563, 4.626, 19.881], [1.566, 0.523, 19.86], [3.102, 6.653, 20.405], [3.104, 2.601, 20.404], [3.103, 10.784, 20.383], [0.024, 6.653, 20.406], [0.022, 2.601, 20.404], [0.027, 10.784, 20.383]]}, "structure_relaxed_in_r2scan": {"lattice_angstrom": [[6.157, 0.0, 0.0], [0.0, 12.314, 0.0], [-1.621, -1.534, 37.171]], "species": ["Ni", "Ni", "Ni", "Ni", "Ni", "Ni", "Ti", "Ti", "Ti", "Ti", "Ti", "Ti", "Ti", "Ti", "Ti", "Ti", "Ti", "Ti", "Ni", "Ni", "Ni", "Ni", "Ni", "Ni", "C", "C", "C", "C", "Si", "Si", "Si", "Si", "Si", "Si", "Si", "Si", "C", "C", "C", "C", "C", "C", "C", "C", "Si", "Si", "Si", "Si", "Si", "Si", "Si", "Si", "C", "C", "C", "C", "C", "C", "C", "C", "Si", "Si", "Si", "Si", "Si", "Si", "Si", "Si", "C", "C", "C", "C", "C", "C", "C", "C", "Si", "Si", "Si", "Si", "Si", "Si", "Si", "Si", "C", "C", "C", "C", "C", "C", "C", "C", "Si", "Si", "Si", "Si", "Si", "Si", "Si", "Si", "C", "C", "C", "C", "C", "C", "C", "C", "Si", "Si", "Si", "Si", "Si", "Si", "Si", "Si", "C", "C", "C", "C", "C", "C", "C", "C", "Si", "Si", "Si", "Si", "Si", "Si", "Si", "Si", "C", "C", "C", "C", "C", "C", "C", "C", "Si", "Si", "Si", "Si", "Si", "Si", "Si", "Si", "C", "C", "C", "C", "C", "C", "C", "C", "Si", "Si", "Si", "Si", "Si", "Si", "Si", "Si", "C", "C", "C", "C", "C", "C", "C", "C", "Si", "Si", "Si", "Si", "Si", "Si", "Si", "Si", "Ti", "Ti", "Ti", "Ti", "Ti", "Ti", "Ni", "Ni", "Ni", "Ni", "Ni", "Ni", "Ni", "Ni", "Ni", "Ni", "Ni", "Ni", "Ti", "Ti", "Ti", "Ti", "Ti", "Ti", "Ti", "Ti", "Ti", "Ti", "Ti", "Ti", "Ni", "Ni", "Ni", "Ni", "Ni", "Ni", "Ni", "Ni", "Ni", "Ni", "Ni", "Ni", "Ti", "Ti", "Ti", "Ti", "Ti", "Ti", "Ti", "Ti", "Ti", "Ti", "Ti", "Ti", "Ni", "Ni", "Ni", "Ni", "Ni", "Ni"], "cartesian_positions_angstrom": [[4.678, 2.089, -15.328], [4.744, 10.232, -15.325], [1.614, 10.235, -15.326], [1.68, 2.086, -15.322], [1.62, 6.16, -15.217], [4.708, 6.16, -15.217], [0.078, 4.177, -14.751], [3.156, 4.195, -14.742], [3.155, 8.136, -14.75], [0.091, 0.018, -14.811], [3.173, 12.303, -14.801], [0.079, 8.131, -14.742], [4.615, 2.152, -12.929], [1.541, 2.142, -12.928], [1.536, 10.18, -12.929], [4.62, 10.165, -12.928], [4.631, 6.161, -12.73], [1.552, 6.158, -12.729], [6.115, 12.321, -12.472], [3.092, 12.311, -12.461], [3.062, 8.161, -12.079], [3.065, 4.166, -12.075], [6.153, 4.156, -12.079], [-0.001, 8.154, -12.075], [-0.005, 10.509, -11.478], [-0.006, 1.814, -11.477], [3.073, 10.502, -11.477], [3.073, 1.81, -11.478], [4.61, 7.725, -10.382], [1.532, 4.592, -10.378], [4.612, 4.592, -10.381], [1.534, 7.725, -10.377], [4.613, 1.612, -10.347], [4.612, 10.706, -10.347], [1.533, 1.611, -10.347], [1.534, 10.705, -10.347], [1.535, 0.001, -9.332], [4.613, 0.002, -9.332], [4.612, 6.159, -9.298], [1.533, 6.158, -9.295], [4.613, 9.225, -9.211], [1.534, 9.226, -9.209], [1.534, 3.091, -9.21], [4.613, 3.092, -9.21], [-0.004, 12.315, -8.203], [6.152, 6.158, -8.198], [3.075, 0.001, -8.203], [3.074, 6.158, -8.198], [-0.005, 9.224, -8.142], [3.074, 3.092, -8.142], [3.074, 9.224, -8.142], [-0.005, 3.092, -8.142], [-0.003, 10.788, -7.088], [3.076, 1.528, -7.089], [-0.003, 1.528, -7.089], [3.075, 10.788, -7.089], [-0.004, 7.683, -7.075], [-0.004, 4.633, -7.075], [3.076, 4.633, -7.075], [3.076, 7.683, -7.075], [4.615, 10.783, -5.994], [4.615, 1.532, -5.994], [1.537, 1.532, -5.994], [1.537, 10.783, -5.993], [4.615, 4.627, -5.988], [4.615, 7.688, -5.988], [1.537, 7.688, -5.989], [1.537, 4.628, -5.989], [1.538, 0.001, -4.897], [1.538, 3.078, -4.906], [1.538, 6.157, -4.892], [1.538, 9.237, -4.906], [4.617, 0.0, -4.897], [4.617, 3.077, -4.906], [4.617, 6.158, -4.892], [4.617, 9.238, -4.906], [3.079, 9.236, -3.81], [3.079, 0.0, -3.81], [3.079, 3.079, -3.81], [3.079, 6.157, -3.81], [6.157, 9.236, -3.81], [6.157, 0.0, -3.81], [6.157, 3.079, -3.81], [0.0, 6.157, -3.81], [3.079, 10.775, -2.721], [3.079, 1.539, -2.721], [3.079, 4.618, -2.721], [3.079, 7.696, -2.721], [6.157, 10.775, -2.721], [6.157, 1.539, -2.721], [6.157, 4.618, -2.721], [0.0, 7.696, -2.721], [4.618, 7.696, -1.633], [4.618, 10.775, -1.633], [4.618, 1.539, -1.633], [4.618, 4.618, -1.633], [1.539, 7.696, -1.633], [1.539, 10.775, -1.633], [1.539, 1.539, -1.633], [1.539, 4.618, -1.633], [4.618, 9.236, -0.544], [4.618, 0.0, -0.544], [4.618, 3.079, -0.544], [4.618, 6.157, -0.544], [1.539, 9.236, -0.544], [1.539, 0.0, -0.544], [1.539, 3.079, -0.544], [1.539, 6.157, -0.544], [0.0, 6.157, 0.544], [0.0, 9.236, 0.544], [0.0, 0.0, 0.544], [0.0, 3.079, 0.544], [3.079, 6.157, 0.544], [3.079, 9.236, 0.544], [3.079, 0.0, 0.544], [3.079, 3.079, 0.544], [0.0, 7.696, 1.633], [0.0, 10.775, 1.633], [0.0, 1.539, 1.633], [0.0, 4.618, 1.633], [3.079, 7.696, 1.633], [3.079, 10.775, 1.633], [3.079, 1.539, 1.633], [3.079, 4.618, 1.633], [1.539, 4.618, 2.721], [1.539, 7.696, 2.721], [1.539, 10.775, 2.721], [1.539, 1.539, 2.721], [4.618, 4.618, 2.721], [4.618, 7.696, 2.721], [4.618, 10.775, 2.721], [4.618, 1.539, 2.721], [1.539, 6.157, 3.81], [1.539, 9.236, 3.81], [1.539, 0.0, 3.81], [1.539, 3.079, 3.81], [4.618, 6.157, 3.81], [4.618, 9.236, 3.81], [4.618, 0.0, 3.81], [4.618, 3.079, 3.81], [3.079, 3.079, 4.903], [3.079, 6.155, 4.901], [3.079, 9.227, 4.895], [3.079, 0.01, 4.895], [6.157, 3.079, 4.903], [6.156, 6.155, 4.901], [6.156, 9.227, 4.894], [-0.001, 0.01, 4.895], [6.156, 10.776, 5.966], [3.08, 10.776, 5.967], [0.001, 7.691, 5.999], [6.154, 1.543, 6.003], [3.078, 7.691, 5.999], [3.082, 1.543, 6.003], [6.157, 4.618, 5.994], [3.08, 4.617, 5.994], [1.54, 10.768, 7.032], [4.618, 10.782, 7.039], [1.54, 1.544, 7.091], [4.618, 7.69, 7.092], [1.54, 7.679, 7.094], [4.618, 1.553, 7.107], [1.54, 4.617, 7.082], [4.618, 4.619, 7.085], [1.54, 12.3, 8.125], [4.619, 9.248, 8.127], [1.54, 9.226, 8.144], [4.618, 0.005, 8.168], [1.54, 3.078, 8.174], [4.618, 6.156, 8.18], [1.54, 6.149, 8.202], [4.618, 3.089, 8.214], [-0.005, 9.551, 9.183], [3.085, 9.551, 9.183], [3.059, 11.981, 9.193], [0.02, 11.981, 9.193], [3.102, 6.065, 9.316], [6.136, 6.064, 9.316], [3.043, 3.175, 9.317], [0.037, 3.175, 9.317], [4.618, 1.058, 10.817], [1.54, 8.203, 10.861], [4.618, 8.625, 11.165], [4.618, 4.464, 11.131], [1.54, 0.644, 11.148], [1.54, 4.79, 11.219], [0.09, 10.748, 11.156], [2.99, 10.75, 11.156], [5.939, 6.59, 11.515], [3.299, 6.59, 11.515], [2.869, 2.664, 11.522], [0.212, 2.665, 11.522], [5.97, 0.489, 12.878], [3.272, 0.489, 12.877], [2.884, 8.75, 12.9], [0.201, 8.749, 12.899], [3.17, 4.632, 13.091], [6.072, 4.633, 13.092], [4.624, 10.716, 13.365], [1.545, 10.857, 13.371], [4.624, 2.548, 13.52], [1.546, 6.664, 13.547], [4.623, 6.741, 13.595], [1.545, 2.579, 13.588], [3.076, 8.81, 15.367], [3.122, 4.622, 15.479], [3.141, 0.447, 15.36], [0.059, 8.808, 15.368], [0.021, 4.625, 15.479], [-0.007, 0.448, 15.358], [1.576, 6.695, 15.954], [1.571, 2.547, 15.976], [1.568, 10.799, 15.895], [4.649, 6.716, 15.993], [4.654, 2.542, 15.958], [4.649, 10.771, 15.883], [4.648, 8.768, 17.393], [4.652, 4.62, 17.422], [4.653, 0.489, 17.406], [1.574, 8.755, 17.401], [1.573, 4.63, 17.419], [1.569, 0.497, 17.382], [3.108, 6.708, 17.948], [3.119, 2.542, 17.943], [3.112, 10.788, 17.946], [0.04, 6.71, 17.946], [0.029, 2.544, 17.945], [0.032, 10.785, 17.947], [4.645, 8.721, 19.846], [4.636, 4.619, 19.858], [4.646, 0.544, 19.879], [1.568, 8.707, 19.872], [1.557, 4.633, 19.853], [1.566, 0.537, 19.837], [3.104, 6.639, 20.415], [3.08, 2.614, 20.412], [3.094, 10.784, 20.396], [0.002, 6.64, 20.414], [0.025, 2.612, 20.414], [0.033, 10.784, 20.396]]}}, {"contact_face": "(100)", "contact_strains_percent": [1.0, -3.8], "area_angstrom2": 75.8, "formula": "C72Ni40Si72Ti40", "electron_barrier_eV": 0.38, "hole_barrier_eV": 1.84, "interface_energy_J_per_m2": 1.69, "rough_electron_barriers_at_the_semiconductors_upper_and_lower_faces_from_the_field_in_its_middle_eV": [0.55, 0.21], "k_mesh": [4, 2, 1], "largest_force_eV_per_angstrom": 0.088, "relaxation_settled": true, "thickest_mixed_layer_angstrom": 0.6, "contact_atoms": 80, "contact_atoms_over_3.6_angstrom_from_the_semiconductors": 45, "structure_from_the_learned_potential": {"lattice_angstrom": [[-6.157, 0.0, 0.0], [-3.079, -12.314, 0.0], [0.495, -5.136, 34.053]], "species": ["Ti", "Ti", "Ti", "Ti", "Ni", "Ni", "Ni", "Ni", "Ni", "Ni", "Ni", "Ni", "C", "Ti", "Ti", "Ti", "Ti", "Ti", "Ti", "Ti", "Ti", "C", "C", "C", "C", "C", "C", "C", "C", "Si", "Si", "Si", "Si", "Si", "Si", "Si", "Si", "C", "C", "C", "C", "C", "C", "C", "C", "Si", "Si", "Si", "Si", "Si", "Si", "Si", "Si", "C", "C", "C", "C", "C", "C", "C", "C", "Si", "Si", "Si", "Si", "Si", "Si", "Si", "Si", "C", "C", "C", "C", "C", "C", "C", "C", "Si", "Si", "Si", "Si", "Si", "Si", "Si", "Si", "C", "C", "C", "C", "C", "C", "C", "C", "Si", "Si", "Si", "Si", "Si", "Si", "Si", "Si", "C", "C", "C", "C", "C", "C", "C", "C", "Si", "Si", "Si", "Si", "Si", "Si", "Si", "Si", "C", "C", "C", "C", "C", "C", "C", "C", "Si", "Si", "Si", "Si", "Si", "Si", "Si", "Si", "C", "C", "C", "C", "C", "C", "C", "C", "Si", "Si", "Si", "Si", "Si", "Si", "Si", "Si", "C", "C", "C", "C", "C", "C", "C", "Si", "Si", "Si", "Si", "Si", "Si", "Si", "Ni", "Si", "Ni", "Ni", "Ni", "Ni", "Ni", "Ni", "Ni", "Ti", "Ti", "Ti", "Ti", "Ti", "Ti", "Ti", "Ti", "Ni", "Ni", "Ni", "Ni", "Ni", "Ni", "Ni", "Ni", "Ti", "Ti", "Ti", "Ti", "Ti", "Ti", "Ti", "Ti", "Ni", "Ni", "Ni", "Ni", "Ni", "Ni", "Ni", "Ni", "Ti", "Ti", "Ti", "Ti", "Ti", "Ti", "Ti", "Ti", "Ni", "Ni", "Ni", "Ni", "Ni", "Ni", "Ni", "Ni", "Ti", "Ti", "Ti", "Ti"], "cartesian_positions_angstrom": [[-5.64, -5.38, -13.091], [-1.701, -2.046, -13.073], [-6.93, -11.633, -12.947], [-3.376, -8.494, -12.837], [-5.744, -0.729, -12.308], [-3.533, -3.671, -12.426], [-7.523, -6.888, -12.346], [-5.198, -10.011, -12.28], [-3.619, -6.116, -12.108], [-5.959, -3.191, -12.108], [-7.488, -9.299, -11.66], [-1.805, -0.087, -11.49], [-4.403, -9.086, -10.808], [-1.623, -4.618, -10.744], [-5.91, -7.5, -10.556], [-3.585, -1.662, -10.604], [-3.013, -10.812, -10.527], [-4.71, -4.599, -10.451], [-2.866, -7.57, -10.251], [-6.488, -1.693, -10.21], [-6.152, -10.792, -10.147], [-7.666, -9.23, -9.46], [-4.614, -12.269, -9.41], [-4.629, 0.0, -9.392], [-4.55, -9.254, -9.355], [-1.611, -3.065, -9.312], [-7.664, -6.178, -9.311], [-4.596, -6.264, -9.261], [-4.686, -2.965, -9.251], [-9.203, -12.284, -8.197], [-3.092, -0.064, -8.186], [-3.111, -3.072, -8.201], [-6.16, -6.162, -8.19], [-6.191, -9.162, -8.18], [-3.005, -9.248, -8.176], [-3.061, -6.128, -8.157], [-6.198, -3.116, -8.136], [-6.151, -10.764, -7.135], [-6.175, -1.528, -7.085], [-3.064, -10.767, -7.082], [-3.094, -4.601, -7.078], [-3.056, -7.7, -7.075], [-6.172, -4.638, -7.068], [-3.08, -1.551, -7.065], [-6.156, -7.683, -7.056], [-4.617, -10.769, -6.004], [-7.681, -10.772, -5.994], [-4.628, -1.536, -5.992], [-4.605, -7.701, -5.988], [-4.626, -4.618, -5.984], [-1.543, -1.531, -5.985], [-1.553, -4.615, -5.983], [-7.693, -7.697, -5.972], [-7.692, -9.24, -4.901], [-1.543, -6.154, -4.899], [-1.54, -3.074, -4.902], [-4.618, -9.239, -4.907], [-4.617, -6.159, -4.905], [-4.622, -3.076, -4.904], [-4.615, 0.004, -4.908], [-1.542, 0.011, -4.908], [-6.157, -12.314, -3.81], [-6.157, -9.236, -3.81], [-6.157, -6.157, -3.81], [-3.079, -12.314, -3.81], [-3.079, -9.236, -3.81], [-3.079, -6.157, -3.81], [-3.079, -3.079, -3.81], [-6.157, -3.079, -3.81], [-6.157, -10.775, -2.721], [-6.157, -7.696, -2.721], [-6.157, -4.618, -2.721], [-3.079, -10.775, -2.721], [-3.079, -7.696, -2.721], [-3.079, -4.618, -2.721], [-3.079, -1.539, -2.721], [-6.157, -1.539, -2.721], [-1.539, -1.539, -1.633], [-4.618, -10.775, -1.633], [-4.618, -7.696, -1.633], [-4.618, -1.539, -1.633], [-7.696, -10.775, -1.633], [-7.696, -7.696, -1.633], [-1.539, -4.618, -1.633], [-4.618, -4.618, -1.633], [-1.539, 0.0, -0.544], [-4.618, -9.236, -0.544], [-4.618, -6.157, -0.544], [-4.618, 0.0, -0.544], [-7.696, -9.236, -0.544], [-1.539, -6.157, -0.544], [-1.539, -3.079, -0.544], [-4.618, -3.079, -0.544], [-6.157, -3.079, 0.544], [-3.079, -12.314, 0.544], [-3.079, -9.236, 0.544], [-3.079, -3.079, 0.544], [-6.157, -12.314, 0.544], [-6.157, -9.236, 0.544], [-6.157, -6.157, 0.544], [-3.079, -6.157, 0.544], [-6.157, -1.539, 1.633], [-3.079, -10.775, 1.633], [-3.079, -7.696, 1.633], [-3.079, -1.539, 1.633], [-6.157, -10.775, 1.633], [-6.157, -7.696, 1.633], [-6.157, -4.618, 1.633], [-3.079, -4.618, 1.633], [-4.618, -4.618, 2.721], [-4.618, -1.539, 2.721], [-7.696, -10.775, 2.721], [-1.539, -4.618, 2.721], [-1.539, -1.539, 2.721], [-4.618, -10.775, 2.721], [-4.618, -7.696, 2.721], [-7.696, -7.696, 2.721], [-4.618, -3.079, 3.81], [-7.696, -12.314, 3.81], [-7.696, -9.236, 3.81], [-1.539, -3.079, 3.81], [-4.618, -12.314, 3.81], [-4.618, -9.236, 3.81], [-4.618, -6.157, 3.81], [-1.539, -6.157, 3.81], [-3.08, -6.161, 4.916], [-3.077, -3.091, 4.892], [-6.153, -12.33, 4.876], [-6.168, -6.15, 4.906], [-6.161, -3.081, 4.885], [-3.071, -12.309, 4.898], [-3.07, -9.225, 4.912], [-6.163, -9.235, 4.896], [-6.122, -10.795, 5.937], [-3.065, -1.553, 5.958], [-6.151, -1.55, 5.96], [-6.18, -4.609, 5.998], [-3.093, -4.629, 6.008], [-6.187, -7.694, 6.015], [-3.039, -10.744, 6.012], [-3.098, -7.704, 6.06], [-4.606, -1.578, 7.023], [-1.527, -1.538, 7.042], [-4.602, -10.763, 7.052], [-7.618, -10.838, 7.06], [-4.648, -4.606, 7.089], [-1.554, -4.59, 7.099], [-7.708, -7.62, 7.143], [-4.669, -7.691, 7.135], [-4.567, -12.304, 8.085], [-4.593, -0.079, 8.095], [-4.599, -3.062, 8.156], [-4.84, -9.251, 8.134], [-1.555, -3.051, 8.163], [-4.72, -6.139, 8.194], [-1.567, -6.088, 8.246], [-6.669, -9.443, 8.802], [-6.118, -12.318, 9.151], [-6.15, -2.997, 9.215], [-3.181, -5.948, 9.216], [-6.096, -0.006, 9.221], [-3.065, -2.979, 9.349], [-6.161, -6.053, 9.51], [-7.868, -7.731, 9.642], [-4.134, -9.341, 9.886], [-8.304, -10.202, 10.519], [-5.937, -10.735, 10.692], [-6.365, -1.548, 10.862], [-3.55, -4.613, 10.911], [-3.996, -7.255, 10.888], [-6.253, -4.279, 11.043], [-2.748, -1.152, 10.997], [-6.244, -8.512, 11.521], [-3.931, -11.647, 11.603], [-1.909, -6.01, 11.767], [-4.532, -2.622, 11.804], [-3.1, -8.864, 12.406], [-7.256, -11.926, 12.321], [-1.637, -2.9, 12.386], [-5.178, -5.875, 12.497], [-5.179, -10.376, 13.138], [-5.922, -1.166, 13.297], [-3.419, -4.318, 13.41], [-7.182, -7.37, 13.486], [-2.187, -0.623, 13.481], [-7.463, -9.852, 13.692], [-3.397, -6.813, 13.875], [-5.841, -3.699, 13.713], [-3.959, -2.085, 14.52], [-3.296, -11.349, 14.498], [-5.345, -8.428, 14.555], [-1.506, -5.202, 14.588], [-1.048, -2.148, 15.261], [-6.331, -11.487, 15.252], [-2.402, -8.49, 15.372], [-4.797, -5.38, 15.361], [-2.931, -3.76, 16.035], [-5.198, -0.695, 16.066], [-4.34, -9.978, 16.238], [-6.678, -6.889, 16.169], [-1.388, -0.152, 16.658], [-6.691, -9.386, 16.666], [-2.886, -6.237, 16.594], [-5.33, -3.198, 16.409], [-3.32, -1.706, 17.445], [-8.628, -10.977, 17.402], [-4.752, -7.777, 17.358], [-7.199, -4.622, 17.386], [-6.367, -1.802, 18.234], [-5.688, -11.05, 18.187], [-7.998, -7.918, 18.172], [-4.214, -4.624, 18.184], [-2.155, -3.231, 19.139], [-4.509, -0.229, 19.08], [-3.748, -9.461, 18.937], [-6.077, -6.294, 18.845], [-3.78, -11.949, 19.459], [-6.079, -8.78, 19.356], [-2.316, -5.75, 19.25], [-4.521, -2.674, 19.705], [-2.636, -1.121, 20.328], [-7.95, -10.269, 20.176], [-4.14, -7.234, 20.136], [-6.435, -4.286, 20.339]]}, "structure_relaxed_in_r2scan": {"lattice_angstrom": [[-6.157, 0.0, 0.0], [-3.079, -12.314, 0.0], [0.541, -5.153, 34.005]], "species": ["Ti", "Ti", "Ti", "Ti", "Ni", "Ni", "Ni", "Ni", "Ni", "Ni", "Ni", "Ni", "C", "Ti", "Ti", "Ti", "Ti", "Ti", "Ti", "Ti", "Ti", "C", "C", "C", "C", "C", "C", "C", "C", "Si", "Si", "Si", "Si", "Si", "Si", "Si", "Si", "C", "C", "C", "C", "C", "C", "C", "C", "Si", "Si", "Si", "Si", "Si", "Si", "Si", "Si", "C", "C", "C", "C", "C", "C", "C", "C", "Si", "Si", "Si", "Si", "Si", "Si", "Si", "Si", "C", "C", "C", "C", "C", "C", "C", "C", "Si", "Si", "Si", "Si", "Si", "Si", "Si", "Si", "C", "C", "C", "C", "C", "C", "C", "C", "Si", "Si", "Si", "Si", "Si", "Si", "Si", "Si", "C", "C", "C", "C", "C", "C", "C", "C", "Si", "Si", "Si", "Si", "Si", "Si", "Si", "Si", "C", "C", "C", "C", "C", "C", "C", "C", "Si", "Si", "Si", "Si", "Si", "Si", "Si", "Si", "C", "C", "C", "C", "C", "C", "C", "C", "Si", "Si", "Si", "Si", "Si", "Si", "Si", "Si", "C", "C", "C", "C", "C", "C", "C", "Si", "Si", "Si", "Si", "Si", "Si", "Si", "Ni", "Si", "Ni", "Ni", "Ni", "Ni", "Ni", "Ni", "Ni", "Ti", "Ti", "Ti", "Ti", "Ti", "Ti", "Ti", "Ti", "Ni", "Ni", "Ni", "Ni", "Ni", "Ni", "Ni", "Ni", "Ti", "Ti", "Ti", "Ti", "Ti", "Ti", "Ti", "Ti", "Ni", "Ni", "Ni", "Ni", "Ni", "Ni", "Ni", "Ni", "Ti", "Ti", "Ti", "Ti", "Ti", "Ti", "Ti", "Ti", "Ni", "Ni", "Ni", "Ni", "Ni", "Ni", "Ni", "Ni", "Ti", "Ti", "Ti", "Ti"], "cartesian_positions_angstrom": [[-5.651, -5.37, -13.072], [-1.824, -2.032, -13.051], [-7.016, -11.569, -12.961], [-3.388, -8.476, -12.829], [-5.824, -0.705, -12.294], [-3.645, -3.678, -12.501], [-7.542, -6.902, -12.354], [-5.218, -9.982, -12.287], [-3.636, -6.121, -12.098], [-6.086, -3.188, -12.147], [-7.537, -9.293, -11.621], [-1.923, -0.114, -11.465], [-4.404, -9.06, -10.818], [-1.642, -4.656, -10.78], [-5.877, -7.47, -10.594], [-4.005, -1.496, -10.797], [-3.059, -10.855, -10.537], [-4.721, -4.572, -10.49], [-2.872, -7.538, -10.252], [-6.762, -1.774, -10.244], [-6.172, -10.77, -10.175], [-7.688, -9.247, -9.436], [-4.595, -12.251, -9.389], [-4.608, 0.037, -9.363], [-4.562, -9.257, -9.364], [-1.589, -3.18, -9.248], [-7.658, -6.189, -9.293], [-4.587, -6.261, -9.262], [-4.684, -2.956, -9.266], [-9.194, -12.284, -8.205], [-3.067, -0.052, -8.195], [-3.122, -3.076, -8.216], [-6.149, -6.165, -8.184], [-6.192, -9.172, -8.193], [-3.013, -9.26, -8.186], [-3.059, -6.128, -8.142], [-6.165, -3.126, -8.131], [-6.147, -10.764, -7.122], [-6.165, -1.529, -7.094], [-3.063, -10.772, -7.077], [-3.095, -4.601, -7.071], [-3.058, -7.711, -7.075], [-6.156, -4.643, -7.06], [-3.072, -1.548, -7.083], [-6.155, -7.694, -7.063], [-4.614, -10.768, -6.0], [-7.68, -10.774, -5.991], [-4.618, -1.536, -6.0], [-4.606, -7.706, -5.987], [-4.619, -4.624, -5.979], [-1.539, -1.533, -5.995], [-1.549, -4.616, -5.989], [-7.692, -7.701, -5.974], [-7.692, -9.241, -4.897], [-1.542, -6.156, -4.9], [-1.537, -3.075, -4.904], [-4.617, -9.239, -4.902], [-4.616, -6.164, -4.9], [-4.62, -3.076, -4.904], [-4.613, 0.0, -4.908], [-1.541, 0.006, -4.908], [-6.157, -12.314, -3.81], [-6.157, -9.236, -3.81], [-6.157, -6.157, -3.81], [-3.079, -12.314, -3.81], [-3.079, -9.236, -3.81], [-3.079, -6.157, -3.81], [-3.079, -3.079, -3.81], [-6.157, -3.079, -3.81], [-6.157, -10.775, -2.721], [-6.157, -7.696, -2.721], [-6.157, -4.618, -2.721], [-3.079, -10.775, -2.721], [-3.079, -7.696, -2.721], [-3.079, -4.618, -2.721], [-3.079, -1.539, -2.721], [-6.157, -1.539, -2.721], [-1.539, -1.539, -1.633], [-4.618, -10.775, -1.633], [-4.618, -7.696, -1.633], [-4.618, -1.539, -1.633], [-7.696, -10.775, -1.633], [-7.696, -7.696, -1.633], [-1.539, -4.618, -1.633], [-4.618, -4.618, -1.633], [-1.539, 0.0, -0.544], [-4.618, -9.236, -0.544], [-4.618, -6.157, -0.544], [-4.618, 0.0, -0.544], [-7.696, -9.236, -0.544], [-1.539, -6.157, -0.544], [-1.539, -3.079, -0.544], [-4.618, -3.079, -0.544], [-6.157, -3.079, 0.544], [-3.079, -12.314, 0.544], [-3.079, -9.236, 0.544], [-3.079, -3.079, 0.544], [-6.157, -12.314, 0.544], [-6.157, -9.236, 0.544], [-6.157, -6.157, 0.544], [-3.079, -6.157, 0.544], [-6.157, -1.539, 1.633], [-3.079, -10.775, 1.633], [-3.079, -7.696, 1.633], [-3.079, -1.539, 1.633], [-6.157, -10.775, 1.633], [-6.157, -7.696, 1.633], [-6.157, -4.618, 1.633], [-3.079, -4.618, 1.633], [-4.618, -4.618, 2.721], [-4.618, -1.539, 2.721], [-7.696, -10.775, 2.721], [-1.539, -4.618, 2.721], [-1.539, -1.539, 2.721], [-4.618, -10.775, 2.721], [-4.618, -7.696, 2.721], [-7.696, -7.696, 2.721], [-4.618, -3.079, 3.81], [-7.696, -12.314, 3.81], [-7.696, -9.236, 3.81], [-1.539, -3.079, 3.81], [-4.618, -12.314, 3.81], [-4.618, -9.236, 3.81], [-4.618, -6.157, 3.81], [-1.539, -6.157, 3.81], [-3.079, -6.16, 4.922], [-3.077, -3.086, 4.897], [-6.151, -12.326, 4.878], [-6.167, -6.153, 4.909], [-6.161, -3.078, 4.887], [-3.069, -12.305, 4.905], [-3.069, -9.224, 4.922], [-6.161, -9.237, 4.904], [-6.121, -10.798, 5.935], [-3.068, -1.547, 5.961], [-6.152, -1.549, 5.955], [-6.177, -4.608, 5.992], [-3.09, -4.624, 6.006], [-6.18, -7.691, 6.015], [-3.034, -10.746, 6.017], [-3.094, -7.699, 6.062], [-4.613, -1.577, 7.031], [-1.524, -1.529, 7.045], [-4.603, -10.762, 7.053], [-7.608, -10.846, 7.081], [-4.648, -4.601, 7.091], [-1.549, -4.569, 7.097], [-7.698, -7.607, 7.151], [-4.667, -7.695, 7.146], [-4.561, -12.3, 8.091], [-4.594, -0.088, 8.105], [-4.604, -3.061, 8.156], [-4.855, -9.257, 8.136], [-1.555, -3.039, 8.163], [-4.709, -6.133, 8.2], [-1.549, -6.055, 8.239], [-6.696, -9.452, 8.815], [-6.111, -12.332, 9.148], [-6.154, -2.995, 9.214], [-3.154, -5.887, 9.191], [-6.094, 0.015, 9.234], [-3.067, -2.969, 9.343], [-6.136, -6.021, 9.529], [-7.799, -7.642, 9.579], [-4.192, -9.407, 9.898], [-8.329, -10.092, 10.608], [-5.969, -10.766, 10.693], [-6.34, -1.543, 10.874], [-3.553, -4.607, 10.91], [-4.023, -7.254, 10.762], [-6.246, -4.256, 11.068], [-2.744, -1.15, 11.0], [-6.322, -8.527, 11.501], [-3.909, -11.602, 11.628], [-1.914, -5.992, 11.752], [-4.52, -2.631, 11.808], [-3.287, -8.731, 12.428], [-7.214, -12.01, 12.375], [-1.632, -2.874, 12.43], [-5.178, -5.937, 12.509], [-5.256, -10.38, 13.126], [-5.943, -1.164, 13.298], [-3.45, -4.329, 13.375], [-7.245, -7.374, 13.464], [-2.193, -0.622, 13.495], [-7.607, -9.879, 13.444], [-3.45, -6.814, 13.96], [-5.864, -3.707, 13.702], [-3.975, -2.09, 14.516], [-3.343, -11.349, 14.498], [-5.436, -8.438, 14.556], [-1.562, -5.198, 14.568], [-1.056, -2.179, 15.271], [-6.402, -11.431, 15.248], [-2.382, -8.562, 15.325], [-4.828, -5.358, 15.353], [-2.955, -3.76, 16.0], [-5.222, -0.69, 16.033], [-4.362, -9.957, 16.228], [-6.716, -6.894, 16.13], [-1.428, -0.151, 16.618], [-6.714, -9.383, 16.718], [-2.926, -6.252, 16.587], [-5.348, -3.195, 16.408], [-3.328, -1.695, 17.408], [-8.654, -10.973, 17.386], [-4.798, -7.77, 17.33], [-7.243, -4.628, 17.363], [-6.377, -1.791, 18.214], [-5.67, -11.036, 18.157], [-8.006, -7.89, 18.146], [-4.228, -4.622, 18.15], [-2.153, -3.216, 19.117], [-4.501, -0.212, 19.051], [-3.741, -9.44, 18.917], [-6.098, -6.28, 18.836], [-3.77, -11.937, 19.435], [-6.089, -8.779, 19.342], [-2.337, -5.725, 19.214], [-4.523, -2.663, 19.663], [-2.622, -1.106, 20.258], [-7.936, -10.259, 20.155], [-4.182, -7.198, 20.08], [-6.458, -4.282, 20.299]]}}, {"contact_face": "(10-1)", "contact_strains_percent": [1.1, -3.8], "area_angstrom2": 75.8, "formula": "C78Ni41Si80Ti40", "electron_barrier_eV": 0.49, "hole_barrier_eV": 1.73, "interface_energy_J_per_m2": 1.59, "k_mesh": [4, 2, 1], "largest_force_eV_per_angstrom": 0.075, "relaxation_settled": true, "thickest_mixed_layer_angstrom": 1.8, "contact_atoms": 81, "contact_atoms_over_3.6_angstrom_from_the_semiconductors": 45, "structure_from_the_learned_potential": {"lattice_angstrom": [[-6.157, 0.0, 0.0], [-3.079, -12.314, 0.0], [-3.031, -2.387, 36.361]], "species": ["Ti", "Ti", "Ti", "Ti", "Ni", "Ni", "Ni", "Ni", "Ni", "Ni", "Ni", "Ni", "C", "Ti", "Ti", "Ti", "Ti", "Ti", "Ti", "Ti", "Ti", "Ni", "C", "C", "C", "C", "C", "C", "Si", "Si", "Si", "Si", "Si", "Si", "Si", "Si", "C", "C", "C", "C", "C", "C", "C", "C", "Si", "Si", "Si", "Si", "Si", "Si", "Si", "Si", "C", "C", "C", "C", "C", "C", "C", "C", "Si", "Si", "Si", "Si", "Si", "Si", "Si", "Si", "C", "C", "C", "C", "C", "C", "C", "C", "Si", "Si", "Si", "Si", "Si", "Si", "Si", "Si", "C", "C", "C", "C", "C", "C", "C", "C", "Si", "Si", "Si", "Si", "Si", "Si", "Si", "Si", "C", "C", "C", "C", "C", "C", "C", "C", "Si", "Si", "Si", "Si", "Si", "Si", "Si", "Si", "C", "C", "C", "C", "C", "C", "C", "C", "Si", "Si", "Si", "Si", "Si", "Si", "Si", "Si", "C", "C", "C", "C", "C", "C", "C", "C", "Si", "Si", "Si", "Si", "Si", "Si", "Si", "Si", "C", "C", "C", "C", "C", "C", "C", "C", "Si", "Si", "Si", "Si", "Si", "Si", "Si", "Si", "C", "C", "C", "C", "C", "C", "C", "Si", "Si", "Si", "Si", "Si", "Si", "Si", "Ni", "Si", "Ni", "Ni", "Ni", "Ni", "Ni", "Ni", "Ni", "Ti", "Ti", "Ti", "Ti", "Ti", "Ti", "Ti", "Ti", "Ni", "Ni", "Ni", "Ni", "Ni", "Ni", "Ni", "Ni", "Ti", "Ti", "Ti", "Ti", "Ti", "Ti", "Ti", "Ti", "Ni", "Ni", "Ni", "Ni", "Ni", "Ni", "Ni", "Ni", "Ti", "Ti", "Ti", "Ti", "Ti", "Ti", "Ti", "Ti", "Ni", "Ni", "Ni", "Ni", "Ni", "Ni", "Ni", "Ni", "Ti", "Ti", "Ti", "Ti"], "cartesian_positions_angstrom": [[-5.552, -8.468, -15.431], [-3.304, -11.64, -15.414], [-4.069, -2.674, -15.271], [-1.888, -5.393, -15.301], [-7.535, -10.055, -14.71], [-2.243, -0.941, -14.477], [-6.08, -3.949, -14.397], [-3.74, -7.03, -14.477], [-5.186, -10.645, -14.459], [-7.484, -7.61, -14.32], [-5.95, -1.382, -14.113], [-3.73, -4.686, -13.723], [-3.913, -1.404, -13.594], [-3.146, -9.15, -13.034], [-1.865, -3.059, -12.947], [-7.594, -11.754, -12.967], [-5.668, -6.065, -12.916], [-6.136, -9.209, -12.7], [-4.352, -11.945, -12.656], [-2.312, -6.264, -12.484], [-4.91, -2.881, -12.391], [-3.053, -1.073, -11.825], [-3.199, -4.437, -11.642], [-6.255, -4.455, -11.581], [-3.004, -10.938, -11.514], [-6.183, -7.588, -11.49], [-6.117, -11.072, -11.485], [-3.072, -7.783, -11.455], [-4.622, -7.692, -10.438], [-1.57, -4.524, -10.425], [-4.676, -4.609, -10.408], [-7.68, -7.73, -10.374], [-7.668, -10.838, -10.364], [-4.572, -10.812, -10.341], [-1.396, -1.51, -10.328], [-4.726, -1.497, -10.242], [-1.568, -6.125, -9.328], [-4.633, -6.15, -9.315], [-4.616, -9.236, -9.306], [-7.677, -9.268, -9.289], [-1.552, -3.064, -9.25], [-4.638, -3.1, -9.238], [-4.573, -12.298, -9.186], [-7.699, -12.289, -9.167], [-6.176, -6.143, -8.216], [-3.092, -6.139, -8.212], [-3.073, -9.238, -8.195], [-6.145, -9.246, -8.188], [-3.088, -3.07, -8.168], [-6.171, -3.085, -8.15], [-3.056, -0.002, -8.135], [-9.226, -12.298, -8.096], [-6.162, -7.69, -7.119], [-3.08, -7.686, -7.119], [-3.085, -4.618, -7.092], [-6.167, -4.63, -7.085], [-6.146, -10.764, -7.07], [-3.079, -1.544, -7.064], [-3.074, -10.745, -7.056], [-6.158, -1.547, -7.055], [-4.62, -7.69, -6.012], [-7.698, -7.692, -6.01], [-4.622, -4.623, -5.996], [-1.547, -4.624, -5.993], [-7.688, -10.762, -5.98], [-4.614, -10.761, -5.977], [-4.616, -1.543, -5.976], [-1.54, -1.544, -5.975], [-7.694, -9.224, -4.902], [-1.541, -6.161, -4.906], [-1.541, -3.085, -4.897], [-4.619, -9.222, -4.901], [-4.618, -6.16, -4.908], [-4.618, -3.084, -4.898], [-4.617, 0.004, -4.899], [-1.539, 0.004, -4.897], [-6.157, -12.314, -3.81], [-6.157, -9.236, -3.81], [-6.157, -6.157, -3.81], [-3.079, -12.314, -3.81], [-3.079, -9.236, -3.81], [-3.079, -6.157, -3.81], [-3.079, -3.079, -3.81], [-6.157, -3.079, -3.81], [-6.157, -10.775, -2.721], [-6.157, -7.696, -2.721], [-6.157, -4.618, -2.721], [-3.079, -10.775, -2.721], [-3.079, -7.696, -2.721], [-3.079, -4.618, -2.721], [-3.079, -1.539, -2.721], [-6.157, -1.539, -2.721], [-1.539, -1.539, -1.633], [-4.618, -10.775, -1.633], [-4.618, -7.696, -1.633], [-4.618, -1.539, -1.633], [-7.696, -10.775, -1.633], [-7.696, -7.696, -1.633], [-1.539, -4.618, -1.633], [-4.618, -4.618, -1.633], [-1.539, 0.0, -0.544], [-4.618, -9.236, -0.544], [-4.618, -6.157, -0.544], [-4.618, 0.0, -0.544], [-7.696, -9.236, -0.544], [-1.539, -6.157, -0.544], [-1.539, -3.079, -0.544], [-4.618, -3.079, -0.544], [-6.157, -3.079, 0.544], [-3.079, -12.314, 0.544], [-3.079, -9.236, 0.544], [-3.079, -3.079, 0.544], [-6.157, -12.314, 0.544], [-6.157, -9.236, 0.544], [-6.157, -6.157, 0.544], [-3.079, -6.157, 0.544], [-6.157, -1.539, 1.633], [-3.079, -10.775, 1.633], [-3.079, -7.696, 1.633], [-3.079, -1.539, 1.633], [-6.157, -10.775, 1.633], [-6.157, -7.696, 1.633], [-6.157, -4.618, 1.633], [-3.079, -4.618, 1.633], [-4.618, -4.618, 2.721], [-4.618, -1.539, 2.721], [-7.696, -10.775, 2.721], [-1.539, -4.618, 2.721], [-1.539, -1.539, 2.721], [-4.618, -10.775, 2.721], [-4.618, -7.696, 2.721], [-7.696, -7.696, 2.721], [-4.618, -3.079, 3.81], [-7.696, -12.314, 3.81], [-7.696, -9.236, 3.81], [-1.539, -3.079, 3.81], [-4.618, -12.314, 3.81], [-4.618, -9.236, 3.81], [-4.618, -6.157, 3.81], [-1.539, -6.157, 3.81], [-3.086, -6.173, 4.912], [-3.086, -3.088, 4.898], [-6.152, -12.316, 4.885], [-6.151, -6.161, 4.896], [-6.161, -3.067, 4.876], [-3.08, -12.304, 4.892], [-3.076, -9.236, 4.915], [-6.145, -9.247, 4.906], [-6.19, -4.602, 5.938], [-6.169, -1.53, 5.958], [-3.083, -1.534, 5.96], [-6.132, -10.789, 5.997], [-3.061, -10.768, 6.008], [-6.126, -7.703, 6.016], [-3.12, -4.654, 6.013], [-3.058, -7.694, 6.06], [-4.629, -1.509, 7.022], [-1.55, -1.55, 7.041], [-1.554, -4.637, 7.052], [-4.696, -4.564, 7.063], [-7.662, -10.796, 7.088], [-4.6, -10.813, 7.099], [-4.604, -7.782, 7.145], [-7.642, -7.711, 7.136], [-1.591, -3.099, 8.086], [-4.644, -3.007, 8.095], [-4.64, -0.025, 8.153], [-7.472, -6.15, 8.133], [-1.523, -0.038, 8.163], [-7.592, -9.265, 8.194], [-4.588, -9.317, 8.248], [-5.645, -5.959, 8.8], [-3.086, -0.094, 9.207], [-6.196, -3.081, 9.152], [-2.97, -9.449, 9.221], [-3.14, -3.076, 9.22], [-0.013, -0.108, 9.351], [-6.148, -9.346, 9.506], [-4.438, -7.666, 9.629], [-2.025, -6.061, 9.882], [-4.007, -5.19, 10.508], [-6.378, -4.665, 10.692], [-2.875, -1.535, 10.861], [-8.768, -10.794, 10.916], [-2.169, -8.138, 10.901], [-6.059, -11.13, 11.031], [-6.488, -1.944, 11.004], [-6.068, -6.883, 11.522], [-2.214, -3.74, 11.606], [-4.252, -9.387, 11.755], [-4.709, -0.474, 11.806], [-5.052, -3.488, 12.322], [-3.063, -6.506, 12.4], [-1.444, -0.183, 12.376], [-7.12, -9.534, 12.475], [-7.129, -5.021, 13.157], [-3.316, -1.91, 13.307], [-8.897, -11.085, 13.412], [-5.117, -8.027, 13.48], [-4.85, -5.56, 13.72], [-0.888, -2.451, 13.507], [-6.469, -11.689, 13.707], [-2.743, -8.586, 13.813], [-2.851, -4.051, 14.49], [-5.268, -0.962, 14.538], [-4.633, -10.18, 14.592], [-6.956, -7.003, 14.555], [-5.919, -3.899, 15.239], [-2.032, -0.868, 15.241], [-7.51, -10.019, 15.326], [-3.694, -6.921, 15.362], [-3.97, -2.371, 16.052], [-3.252, -11.595, 16.115], [-5.615, -8.488, 16.173], [-1.747, -5.417, 16.212], [-5.55, -5.996, 16.609], [-1.61, -2.937, 16.552], [-6.998, -12.175, 16.513], [-3.237, -9.095, 16.558], [-3.613, -4.442, 17.408], [-5.844, -1.392, 17.384], [-5.131, -10.629, 17.424], [-7.481, -7.57, 17.426], [-6.548, -4.333, 18.187], [-2.658, -1.308, 18.121], [-8.108, -10.521, 18.123], [-4.236, -7.453, 18.181], [-4.604, -2.82, 18.996], [-3.865, -12.06, 19.015], [-6.216, -8.955, 19.024], [-2.326, -5.914, 18.978], [-6.088, -6.462, 19.329], [-2.262, -3.46, 19.472], [-4.55, -0.323, 19.336], [-3.82, -9.515, 19.426], [-4.152, -4.922, 20.347], [-0.366, -1.96, 20.243], [-5.777, -11.053, 20.244], [-1.9, -7.945, 20.395]]}, "structure_relaxed_in_r2scan": {"lattice_angstrom": [[-6.157, 0.0, 0.0], [-3.079, -12.314, 0.0], [-2.96, -2.341, 36.259]], "species": ["Ti", "Ti", "Ti", "Ti", "Ni", "Ni", "Ni", "Ni", "Ni", "Ni", "Ni", "Ni", "C", "Ti", "Ti", "Ti", "Ti", "Ti", "Ti", "Ti", "Ti", "Ni", "C", "C", "C", "C", "C", "C", "Si", "Si", "Si", "Si", "Si", "Si", "Si", "Si", "C", "C", "C", "C", "C", "C", "C", "C", "Si", "Si", "Si", "Si", "Si", "Si", "Si", "Si", "C", "C", "C", "C", "C", "C", "C", "C", "Si", "Si", "Si", "Si", "Si", "Si", "Si", "Si", "C", "C", "C", "C", "C", "C", "C", "C", "Si", "Si", "Si", "Si", "Si", "Si", "Si", "Si", "C", "C", "C", "C", "C", "C", "C", "C", "Si", "Si", "Si", "Si", "Si", "Si", "Si", "Si", "C", "C", "C", "C", "C", "C", "C", "C", "Si", "Si", "Si", "Si", "Si", "Si", "Si", "Si", "C", "C", "C", "C", "C", "C", "C", "C", "Si", "Si", "Si", "Si", "Si", "Si", "Si", "Si", "C", "C", "C", "C", "C", "C", "C", "C", "Si", "Si", "Si", "Si", "Si", "Si", "Si", "Si", "C", "C", "C", "C", "C", "C", "C", "C", "Si", "Si", "Si", "Si", "Si", "Si", "Si", "Si", "C", "C", "C", "C", "C", "C", "C", "Si", "Si", "Si", "Si", "Si", "Si", "Si", "Ni", "Si", "Ni", "Ni", "Ni", "Ni", "Ni", "Ni", "Ni", "Ti", "Ti", "Ti", "Ti", "Ti", "Ti", "Ti", "Ti", "Ni", "Ni", "Ni", "Ni", "Ni", "Ni", "Ni", "Ni", "Ti", "Ti", "Ti", "Ti", "Ti", "Ti", "Ti", "Ti", "Ni", "Ni", "Ni", "Ni", "Ni", "Ni", "Ni", "Ni", "Ti", "Ti", "Ti", "Ti", "Ti", "Ti", "Ti", "Ti", "Ni", "Ni", "Ni", "Ni", "Ni", "Ni", "Ni", "Ni", "Ti", "Ti", "Ti", "Ti"], "cartesian_positions_angstrom": [[-5.558, -8.491, -15.414], [-3.323, -11.718, -15.405], [-4.141, -2.747, -15.187], [-1.988, -5.443, -15.243], [-7.531, -10.101, -14.736], [-2.234, -0.962, -14.481], [-6.222, -4.098, -13.928], [-3.71, -7.049, -14.542], [-5.154, -10.649, -14.463], [-7.455, -7.633, -14.312], [-5.948, -1.407, -14.02], [-3.754, -4.743, -13.648], [-3.864, -1.479, -13.54], [-3.13, -9.144, -13.023], [-2.023, -2.96, -12.92], [-7.619, -11.768, -12.969], [-5.57, -6.316, -12.953], [-6.219, -9.279, -12.692], [-4.394, -11.927, -12.649], [-2.249, -6.282, -12.484], [-4.909, -2.847, -12.294], [-3.088, -1.018, -11.77], [-3.174, -4.438, -11.636], [-6.273, -4.531, -11.689], [-3.011, -10.933, -11.5], [-6.161, -7.661, -11.445], [-6.121, -11.1, -11.444], [-3.072, -7.772, -11.444], [-4.615, -7.723, -10.403], [-1.569, -4.536, -10.462], [-4.66, -4.652, -10.441], [-7.677, -7.747, -10.352], [-7.675, -10.844, -10.346], [-4.573, -10.833, -10.318], [-1.36, -1.505, -10.331], [-4.792, -1.458, -10.216], [-1.557, -6.129, -9.334], [-4.626, -6.159, -9.316], [-4.609, -9.26, -9.285], [-7.682, -9.276, -9.272], [-1.544, -3.081, -9.278], [-4.652, -3.114, -9.28], [-4.574, -12.306, -9.165], [-7.711, -12.279, -9.139], [-6.171, -6.143, -8.218], [-3.083, -6.139, -8.216], [-3.072, -9.252, -8.18], [-6.145, -9.258, -8.18], [-3.088, -3.081, -8.203], [-6.176, -3.1, -8.17], [-3.06, -0.006, -8.128], [-9.235, -12.299, -8.074], [-6.16, -7.693, -7.12], [-3.077, -7.689, -7.118], [-3.081, -4.617, -7.101], [-6.164, -4.632, -7.086], [-6.148, -10.771, -7.057], [-3.082, -1.561, -7.076], [-3.076, -10.751, -7.035], [-6.159, -1.563, -7.059], [-4.619, -7.688, -6.013], [-7.696, -7.693, -6.01], [-4.619, -4.625, -6.001], [-1.546, -4.625, -5.997], [-7.689, -10.764, -5.973], [-4.617, -10.761, -5.969], [-4.618, -1.553, -5.982], [-1.543, -1.554, -5.982], [-7.693, -9.224, -4.898], [-1.541, -6.162, -4.907], [-1.541, -3.089, -4.897], [-4.62, -9.219, -4.898], [-4.617, -6.16, -4.907], [-4.617, -3.089, -4.899], [-4.617, -0.003, -4.899], [-1.54, -0.002, -4.899], [-6.157, -12.314, -3.81], [-6.157, -9.236, -3.81], [-6.157, -6.157, -3.81], [-3.079, -12.314, -3.81], [-3.079, -9.236, -3.81], [-3.079, -6.157, -3.81], [-3.079, -3.079, -3.81], [-6.157, -3.079, -3.81], [-6.157, -10.775, -2.721], [-6.157, -7.696, -2.721], [-6.157, -4.618, -2.721], [-3.079, -10.775, -2.721], [-3.079, -7.696, -2.721], [-3.079, -4.618, -2.721], [-3.079, -1.539, -2.721], [-6.157, -1.539, -2.721], [-1.539, -1.539, -1.633], [-4.618, -10.775, -1.633], [-4.618, -7.696, -1.633], [-4.618, -1.539, -1.633], [-7.696, -10.775, -1.633], [-7.696, -7.696, -1.633], [-1.539, -4.618, -1.633], [-4.618, -4.618, -1.633], [-1.539, 0.0, -0.544], [-4.618, -9.236, -0.544], [-4.618, -6.157, -0.544], [-4.618, 0.0, -0.544], [-7.696, -9.236, -0.544], [-1.539, -6.157, -0.544], [-1.539, -3.079, -0.544], [-4.618, -3.079, -0.544], [-6.157, -3.079, 0.544], [-3.079, -12.314, 0.544], [-3.079, -9.236, 0.544], [-3.079, -3.079, 0.544], [-6.157, -12.314, 0.544], [-6.157, -9.236, 0.544], [-6.157, -6.157, 0.544], [-3.079, -6.157, 0.544], [-6.157, -1.539, 1.633], [-3.079, -10.775, 1.633], [-3.079, -7.696, 1.633], [-3.079, -1.539, 1.633], [-6.157, -10.775, 1.633], [-6.157, -7.696, 1.633], [-6.157, -4.618, 1.633], [-3.079, -4.618, 1.633], [-4.618, -4.618, 2.721], [-4.618, -1.539, 2.721], [-7.696, -10.775, 2.721], [-1.539, -4.618, 2.721], [-1.539, -1.539, 2.721], [-4.618, -10.775, 2.721], [-4.618, -7.696, 2.721], [-7.696, -7.696, 2.721], [-4.618, -3.079, 3.81], [-7.696, -12.314, 3.81], [-7.696, -9.236, 3.81], [-1.539, -3.079, 3.81], [-4.618, -12.314, 3.81], [-4.618, -9.236, 3.81], [-4.618, -6.157, 3.81], [-1.539, -6.157, 3.81], [-3.087, -6.168, 4.92], [-3.087, -3.087, 4.904], [-6.153, -12.315, 4.885], [-6.152, -6.158, 4.901], [-6.162, -3.068, 4.876], [-3.079, -12.308, 4.895], [-3.076, -9.235, 4.92], [-6.147, -9.241, 4.907], [-6.187, -4.595, 5.93], [-6.164, -1.533, 5.959], [-3.081, -1.53, 5.954], [-6.133, -10.787, 5.989], [-3.062, -10.772, 6.002], [-6.128, -7.704, 6.013], [-3.116, -4.647, 6.014], [-3.056, -7.695, 6.057], [-4.62, -1.502, 7.029], [-1.55, -1.551, 7.041], [-1.546, -4.631, 7.048], [-4.7, -4.546, 7.074], [-7.661, -10.794, 7.085], [-4.603, -10.826, 7.09], [-4.607, -7.788, 7.143], [-7.641, -7.697, 7.142], [-1.587, -3.093, 8.087], [-4.636, -2.992, 8.101], [-4.626, -0.016, 8.154], [-7.44, -6.135, 8.13], [-1.515, -0.041, 8.158], [-7.596, -9.261, 8.195], [-4.6, -9.343, 8.23], [-5.598, -5.941, 8.804], [-3.074, -0.088, 9.207], [-6.196, -3.062, 9.147], [-2.995, -9.518, 9.18], [-3.135, -3.093, 9.226], [-0.006, -0.109, 9.34], [-6.165, -9.37, 9.521], [-4.499, -7.758, 9.558], [-1.946, -5.978, 9.886], [-3.963, -5.297, 10.59], [-6.321, -4.629, 10.693], [-2.89, -1.539, 10.865], [-8.755, -10.784, 10.915], [-2.112, -8.144, 10.729], [-6.056, -11.133, 11.055], [-6.482, -1.926, 11.001], [-5.96, -6.878, 11.465], [-2.218, -3.785, 11.619], [-4.229, -9.394, 11.745], [-4.692, -0.433, 11.815], [-5.064, -3.343, 12.346], [-2.813, -6.672, 12.402], [-1.434, -0.202, 12.402], [-7.128, -9.446, 12.5], [-7.007, -5.024, 13.112], [-3.265, -1.882, 13.295], [-8.862, -11.07, 13.398], [-5.047, -7.99, 13.436], [-4.646, -5.498, 13.343], [-0.853, -2.456, 13.53], [-6.427, -11.646, 13.682], [-2.703, -8.577, 13.945], [-2.749, -4.047, 14.452], [-5.22, -0.952, 14.522], [-4.58, -10.151, 14.576], [-6.855, -6.97, 14.561], [-5.784, -4.007, 15.196], [-1.993, -0.79, 15.236], [-7.486, -10.034, 15.325], [-3.739, -6.793, 15.305], [-3.86, -2.376, 15.933], [-3.219, -11.598, 16.119], [-5.591, -8.458, 16.12], [-1.729, -5.421, 16.192], [-5.55, -5.991, 16.697], [-1.469, -2.918, 16.388], [-6.954, -12.184, 16.516], [-3.224, -9.066, 16.554], [-3.577, -4.386, 17.384], [-5.716, -1.48, 17.312], [-5.118, -10.606, 17.378], [-7.462, -7.591, 17.404], [-6.562, -4.31, 18.162], [-2.567, -1.386, 18.049], [-8.098, -10.518, 18.077], [-4.237, -7.454, 18.142], [-4.568, -2.866, 19.026], [-3.796, -12.072, 18.884], [-6.246, -8.967, 19.035], [-2.302, -5.901, 18.868], [-6.084, -6.464, 19.305], [-2.22, -3.487, 19.506], [-4.473, -0.332, 19.248], [-3.812, -9.524, 19.37], [-4.069, -5.033, 20.358], [-0.302, -1.92, 20.163], [-5.705, -11.118, 20.162], [-1.977, -7.856, 20.375]]}}], "notes_on_the_results": {"notes": ["in 1 of its 3 cells the two crystals have mixed, so the interface isn't abrupt: the barrier there is that of the mixed layer found, and not of the contact's own crystal and face, and the interface energy includes the heat of that reaction, as far as this thin cell and short search let it go", "the search could add or remove atoms at the chemical potentials given, as if from a reservoir, and the interface energy includes what that gained; had the two crystals been their only source, with pure elements left over, the same cells would give 1.59 J/m², or less if those elements reacted in turn"]}, "run_times": ["structure search with the learned potential PET-MAD, 5 runs (172 to 240 atoms): 655 to 1,439 s each on 16 vCPUs (AMD EPYC, Intel Xeon).", "r²SCAN relaxation in our DFT code, 3 runs (224 to 240 atoms): 266 to 417 s each on 16 vCPUs (AMD EPYC).", "r²SCAN single point in our DFT code (240 atoms): 1,383 s on 16 vCPUs (AMD EPYC).", "r²SCAN single point in our DFT code, 2 runs (224 to 239 atoms): 178 to 201 s each on 16 vCPUs (AMD EPYC, Intel Xeon)."]}